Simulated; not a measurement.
{"series": "The ions of HfH2Clₙ, in the gas", "what_changes": "the number of Cl ligands, n", "about": "These values are gathered from the members' own records, and the series may have further members that aren't given here. A pair of members is compared in the methods that have both. The methods disagree on it if two put it in opposite orders, each by more than any stated margin, and it's otherwise too close to tell if one is within that margin. Signs are counted likewise. A percentage is null where the mean size is within the margin. Agreement between methods doesn't show that they're right.", "quantities": [{"quantity": "the vertical ionisation energy, in eV", "methods_and_checks": ["Single points in PySCF, in a triple-zeta basis with diffuse functions (quadruple zeta for CCSD(T)), on ωB97X-D3(BJ) structures, with a shared spin–orbit shift and, unless the value is vertical, zero-point energy. A member may never have been made. The check that follows covers only the members that are marked as within it. On 24 measured vertical ionisation energies of transition metals' compounds (d⁰ and d¹⁰ halides and oxides, metallocenes and two carbonyls), ωB97M-V is off by a mean of 0.22 eV (2.3%), which passes the limit of 5% that was set beforehand, as do its trends."], "members": [{"member": "HfH2", "note": "In ωB97M-V, HfH2 is a mixture of spins (⟨S²⟩ is 0.32, against 0.00 for a pure singlet), and no energy is corrected for that.", "ωB97M-V": 7.31, "PBE0-D3(BJ)": 7.28, "r²SCAN-D4": 7.36, "B2GP-PLYP-D3(BJ)": 7.21, "CCSD(T)": 7.3}, {"member": "HfH2Cl", "ωB97M-V": 7.89, "PBE0-D3(BJ)": 7.95, "r²SCAN-D4": 8.06, "B2GP-PLYP-D3(BJ)": 7.91, "CCSD(T)": 7.87}, {"member": "HfH2Cl2", "ωB97M-V": 11.29, "PBE0-D3(BJ)": 10.96, "r²SCAN-D4": 10.79, "B2GP-PLYP-D3(BJ)": 11.14, "CCSD(T)": 11.26}], "agreement": {"margin": 0.05, "all methods": {"on_each_member's_sign": {"agree": 3, "disagree": 0}, "on_each_pair's_order": {"agree": 3, "disagree": 0}}, "PBE0-D3(BJ) against ωB97M-V": {"on_each_member's_sign": {"agree": 3, "disagree": 0}, "on_each_pair's_order": {"agree": 3, "disagree": 0}, "mean_difference": -0.1, "mean_absolute_difference_as_percent_of_the_mean_size": 1.6, "mean_absolute_difference_in_changes_between_members_as_percent_of_their_mean_size": 9.8}, "r²SCAN-D4 against ωB97M-V": {"on_each_member's_sign": {"agree": 3, "disagree": 0}, "on_each_pair's_order": {"agree": 3, "disagree": 0}, "mean_difference": -0.0933, "mean_absolute_difference_as_percent_of_the_mean_size": 2.7, "mean_absolute_difference_in_changes_between_members_as_percent_of_their_mean_size": 16.8}, "B2GP-PLYP-D3(BJ) against ωB97M-V": {"on_each_member's_sign": {"agree": 3, "disagree": 0}, "on_each_pair's_order": {"agree": 3, "disagree": 0}, "mean_difference": -0.0767, "mean_absolute_difference_as_percent_of_the_mean_size": 1.0, "mean_absolute_difference_in_changes_between_members_as_percent_of_their_mean_size": 4.3}, "CCSD(T) against ωB97M-V": {"on_each_member's_sign": {"agree": 3, "disagree": 0}, "on_each_pair's_order": {"agree": 3, "disagree": 0}, "mean_difference": -0.02, "mean_absolute_difference_as_percent_of_the_mean_size": 0.2, "mean_absolute_difference_in_changes_between_members_as_percent_of_their_mean_size": 0.5}}}, {"quantity": "the adiabatic ionisation energy, in eV", "methods_and_checks": ["Single points in PySCF, in a triple-zeta basis with diffuse functions (quadruple zeta for CCSD(T)), on ωB97X-D3(BJ) structures, with a shared spin–orbit shift and, unless the value is vertical, zero-point energy. A member may never have been made. Each ion has the lowest form that any start reached. Other isomers weren't searched for, and may lie lower. The check that follows covers only the members that are marked as within it. On 23 measured adiabatic ionisation energies of transition metals' compounds (small oxides, carbonyls, Cp compounds and three monofluorides), ωB97M-V is off by a mean of 0.22 eV (2.9%), which passes the limit of 5% that was set beforehand, as do its trends."], "members": [{"member": "HfH2", "note": "In ωB97M-V, HfH2 is a mixture of spins (⟨S²⟩ is 0.32, against 0.00 for a pure singlet), and no energy is corrected for that.", "ωB97M-V": 7.07, "PBE0-D3(BJ)": 7.02, "r²SCAN-D4": 7.07, "B2GP-PLYP-D3(BJ)": 6.96, "CCSD(T)": 7.08}, {"member": "HfH2Cl", "ωB97M-V": 7.4, "PBE0-D3(BJ)": 7.4, "r²SCAN-D4": 7.46, "B2GP-PLYP-D3(BJ)": 7.4, "CCSD(T)": 7.41}, {"member": "HfH2Cl2", "note": "HfH2Cl2⁺ has 1 new H–H contact at a bonding distance (0.77 Å). So this value isn't comparable with an intact ion's.", "ωB97M-V": 9.21, "PBE0-D3(BJ)": 9.03, "r²SCAN-D4": 8.99, "B2GP-PLYP-D3(BJ)": 9.04, "CCSD(T)": 9.14}], "agreement": {"margin": 0.05, "all methods": {"on_each_member's_sign": {"agree": 3, "disagree": 0}, "on_each_pair's_order": {"agree": 3, "disagree": 0}}, "PBE0-D3(BJ) against ωB97M-V": {"on_each_member's_sign": {"agree": 3, "disagree": 0}, "on_each_pair's_order": {"agree": 3, "disagree": 0}, "mean_difference": -0.0767, "mean_absolute_difference_as_percent_of_the_mean_size": 1.0, "mean_absolute_difference_in_changes_between_members_as_percent_of_their_mean_size": 8.4}, "r²SCAN-D4 against ωB97M-V": {"on_each_member's_sign": {"agree": 3, "disagree": 0}, "on_each_pair's_order": {"agree": 3, "disagree": 0}, "mean_difference": -0.0533, "mean_absolute_difference_as_percent_of_the_mean_size": 1.2, "mean_absolute_difference_in_changes_between_members_as_percent_of_their_mean_size": 13.1}, "B2GP-PLYP-D3(BJ) against ωB97M-V": {"on_each_member's_sign": {"agree": 3, "disagree": 0}, "on_each_pair's_order": {"agree": 3, "disagree": 0}, "mean_difference": -0.0933, "mean_absolute_difference_as_percent_of_the_mean_size": 1.2, "mean_absolute_difference_in_changes_between_members_as_percent_of_their_mean_size": 7.9}, "CCSD(T) against ωB97M-V": {"on_each_member's_sign": {"agree": 3, "disagree": 0}, "on_each_pair's_order": {"agree": 3, "disagree": 0}, "mean_difference": -0.0167, "mean_absolute_difference_as_percent_of_the_mean_size": 0.4, "mean_absolute_difference_in_changes_between_members_as_percent_of_their_mean_size": 3.7}}}, {"quantity": "the adiabatic electron affinity, in eV", "methods_and_checks": ["Single points in PySCF, in a triple-zeta basis with diffuse functions (quadruple zeta for CCSD(T)), on ωB97X-D3(BJ) structures, with a shared spin–orbit shift and, unless the value is vertical, zero-point energy. A member may never have been made. Each ion has the lowest form that any start reached. Other isomers weren't searched for, and may lie lower. The check that follows covers only the members that are marked as within it. On 36 measured adiabatic electron affinities of transition metals' compounds (mostly oxides and carbonyls, with only two halides), ωB97M-V is off by a mean of 0.20 eV (9.8%), which passes the limit of 12% that was set beforehand, as do its trends."], "members": [{"member": "HfH2", "note": "It's within the check. In ωB97M-V, HfH2 is a mixture of spins (⟨S²⟩ is 0.32, against 0.00 for a pure singlet), and no energy is corrected for that. In the reference determinant of B2GP-PLYP-D3(BJ), HfH2⁻ is a mixture of spins (⟨S²⟩ is 1.10, against 0.75 for a pure doublet), which makes B2GP-PLYP-D3(BJ) less sure.", "ωB97M-V": 0.54, "PBE0-D3(BJ)": 0.59, "r²SCAN-D4": 0.63, "B2GP-PLYP-D3(BJ)": 0.51, "CCSD(T)": 0.67}, {"member": "HfH2Cl", "note": "In ωB97M-V, HfH2Cl⁻ is a mixture of spins (⟨S²⟩ is 0.19, against 0.00 for a pure singlet), and no energy is corrected for that.", "ωB97M-V": 0.78, "PBE0-D3(BJ)": 0.75, "r²SCAN-D4": 0.79, "B2GP-PLYP-D3(BJ)": 0.7, "CCSD(T)": 0.89}, {"member": "HfH2Cl2", "ωB97M-V": 0.89, "PBE0-D3(BJ)": 0.89, "r²SCAN-D4": 0.93, "B2GP-PLYP-D3(BJ)": 0.8, "CCSD(T)": 0.86}], "agreement": {"margin": 0.05, "all methods": {"on_each_member's_sign": {"agree": 3, "disagree": 0}, "on_each_pair's_order": {"agree": 2, "disagree": 0, "too_close_to_tell": 1}}, "PBE0-D3(BJ) against ωB97M-V": {"on_each_member's_sign": {"agree": 3, "disagree": 0}, "on_each_pair's_order": {"agree": 3, "disagree": 0}, "mean_difference": 0.00667, "mean_absolute_difference_as_percent_of_the_mean_size": 3.6, "mean_absolute_difference_in_changes_between_members_as_percent_of_their_mean_size": 22.9}, "r²SCAN-D4 against ωB97M-V": {"on_each_member's_sign": {"agree": 3, "disagree": 0}, "on_each_pair's_order": {"agree": 3, "disagree": 0}, "mean_difference": 0.0467, "mean_absolute_difference_as_percent_of_the_mean_size": 6.3, "mean_absolute_difference_in_changes_between_members_as_percent_of_their_mean_size": 22.9}, "B2GP-PLYP-D3(BJ) against ωB97M-V": {"on_each_member's_sign": {"agree": 3, "disagree": 0}, "on_each_pair's_order": {"agree": 3, "disagree": 0}, "mean_difference": -0.0667, "mean_absolute_difference_as_percent_of_the_mean_size": 9.0, "mean_absolute_difference_in_changes_between_members_as_percent_of_their_mean_size": 17.1}, "CCSD(T) against ωB97M-V": {"on_each_member's_sign": {"agree": 3, "disagree": 0}, "on_each_pair's_order": {"agree": 2, "disagree": 0, "too_close_to_tell": 1}, "mean_difference": 0.07, "mean_absolute_difference_as_percent_of_the_mean_size": 12.2, "mean_absolute_difference_in_changes_between_members_as_percent_of_their_mean_size": 45.7}}}, {"quantity": "the peak of the total cross section for ionisation by electrons, in Å²", "methods_and_checks": ["The binary-encounter-Bethe (BEB) model, on PySCF's Hartree–Fock orbitals with its threshold moved to DFT's ionisation energy, or on G₀W₀'s levels from ωB97X-D3(BJ). Both have core potentials beyond Ne. On 1 measured peak cross section of a transition metal's compound, BEB on Hartree–Fock's levels is off by 0.30 Å² (2.0%), but that is too few to judge."], "members": [{"member": "HfH2", "note": "In ωB97M-V, HfH2 is a mixture of spins (⟨S²⟩ is 0.32, against 0.00 for a pure singlet), and no energy is corrected for that.", "BEB on Hartree–Fock's levels": 7.0, "BEB on G₀W₀'s levels": 7.5}, {"member": "HfH2Cl", "BEB on Hartree–Fock's levels": 8.77, "BEB on G₀W₀'s levels": 9.57}, {"member": "HfH2Cl2", "BEB on Hartree–Fock's levels": 10.8, "BEB on G₀W₀'s levels": 11.9}], "agreement": {"BEB on G₀W₀'s levels against BEB on Hartree–Fock's levels": {"on_each_member's_sign": {"agree": 3, "disagree": 0}, "on_each_pair's_order": {"agree": 3, "disagree": 0}, "mean_difference": 0.8, "mean_absolute_difference_as_percent_of_the_mean_size": 9.0, "mean_absolute_difference_in_changes_between_members_as_percent_of_their_mean_size": 15.8}}}, {"quantity": "the mean static electronic polarisability, in Å³", "methods_and_checks": ["ωB97M-V without its VV10 term, in PySCF, with all electrons in x2c-TZVPPall and diffuse functions. The polarisability is the electronic part alone, from the dipole in small static fields. The check that follows covers only the members that are marked as within it. On 16 measured polarisabilities (of hydrides, halides, three metallocenes and OsO4), ωB97M-V is off by a mean of 0.31 Å³ (3.6%), which passes the limit of 6% that was set beforehand, as do its trends."], "members": [{"member": "HfH2", "note": "In ωB97M-V, HfH2 is a mixture of spins (⟨S²⟩ is 0.32, against 0.00 for a pure singlet), and no energy is corrected for that.", "ωB97M-V": 10.9}, {"member": "HfH2Cl", "ωB97M-V": 9.85}, {"member": "HfH2Cl2", "ωB97M-V": 10.5}]}]}